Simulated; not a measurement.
{"formula": "CaLaFeMoO6", "space_group": "Pc", "property": "magnetic ordering temperature, exchange couplings and magnons", "method": {"name": "r²SCAN linear response, with a classical Monte Carlo", "program": "The DFT code and UppASD 6.0.2", "known_error": "On insulators it came within a fifth of the measured ordering temperature for 10 of 16 in our first test, but within a quarter for only 3 of 11 in a second, where it gave 0.5 to 5 times the measured one."}, "notes": ["The spins are turned slightly, with all the electrons free to relax, and the energy is mapped on E = −Σ J e·e over pairs of unit vectors, so a positive J favours parallel spins.", "In a ferrimagnet the Curie–Weiss temperature describes only the susceptibility far above the transition, and says little about the transition itself.", "The response is on a k-mesh of 108 points, with 212 empty bands and a smearing of 0.05 eV.", "Moments on 4d and 5d elements, here Mo, often shrink when they're turned far, which this model leaves out. Of the insulators on which we first tested this response against measurement, only one had such spins.", "The response leaves out the U with which the crystal was relaxed.", "The Curie–Weiss temperature is much rougher than an ordering temperature, and can have the wrong sign where couplings compete.", "A coupling's neighbours are the number of such pairs that an atom of its first site has, on average.", "For Cr, Mn, Fe and Ni, r²SCAN's couplings are about 1.1 to 1.7 times too strong (judging by Alaei et al., arXiv:2504.15764). Classical spins order too low, which partly hides that in the temperature.", "The remaining notes are on the crystal's structure and ground state.", "The gap in r²SCAN+U may be too narrow, but a U on Mo or W can also open a gap in a crystal that is really a metal.", "r²SCAN+U can choose the wrong magnetic order, or give one to a crystal that really has none."], "caution": "Some of these results are doubtful; see the notes after them.", "structure": {"cell": {"a": 5.534, "b": 5.641, "c": 9.513, "beta": 124.9}, "sites": [["Ca", "2a", 0, 0.2004, 0], ["La", "2a", 0.4712, 0.2892, 0.4962], ["Fe", "2a", 0.2345, 0.2504, 0.7492], ["Mo", "2a", 0.7338, 0.2493, 0.2478], ["O", "2a", 0.0776, 0.0343, 0.2958], ["O", "2a", 0.3837, 0.4596, 0.1993], ["O", "2a", 0.4875, 0.0373, 0.7067], ["O", "2a", 0.578, 0.2699, 1.0005], ["O", "2a", 0.9038, 0.2242, 0.498], ["O", "2a", 0.9796, 0.4588, 0.7949]], "relaxed_in": "r²SCAN+U (U = 2.5 eV on Fe and 2.7 eV on Mo)", "starting_structure": "a calculated one from the Materials Project"}, "values": {"curie_temperature_K": 404, "mean_field_temperature_K": 566, "curie_weiss_temperature_K": -303, "model_keeps_the_order": true, "magnon_bandwidth_meV": 208, "spin_wave_stiffness_meV_Å2": 489, "exchange_stiffness_pJ_per_m": 4.8, "mean_spins_with_what_they_induce_μB": {"Fe": 4.49, "Mo": 1.5}, "chief_couplings": [{"pair": "Fe–Mo", "distance_Å": 3.89, "neighbours": 1, "spins": "opposed", "J_meV": -20.8}, {"pair": "Fe–Mo", "distance_Å": 3.91, "neighbours": 1, "spins": "opposed", "J_meV": -22.7}, {"pair": "Fe–Mo", "distance_Å": 3.95, "neighbours": 2, "spins": "opposed", "J_meV": -29.6}, {"pair": "Fe–Mo", "distance_Å": 3.95, "neighbours": 2, "spins": "opposed", "J_meV": -18.8}, {"pair": "Fe–Fe", "distance_Å": 5.53, "neighbours": 4, "spins": "parallel", "J_meV": 1.8}, {"pair": "Fe–Fe", "distance_Å": 5.53, "neighbours": 2, "spins": "parallel", "J_meV": 1.1}, {"pair": "Fe–Fe", "distance_Å": 5.58, "neighbours": 2, "spins": "parallel", "J_meV": 2.4}, {"pair": "Fe–Fe", "distance_Å": 5.58, "neighbours": 2, "spins": "parallel", "J_meV": 1.5}, {"pair": "Fe–Fe", "distance_Å": 7.8, "neighbours": 2, "spins": "parallel", "J_meV": -2.4}, {"pair": "Fe–Fe", "distance_Å": 7.9, "neighbours": 4, "spins": "parallel", "J_meV": -2.6}]}, "ground_state": {"method": "r²SCAN+U", "program": "dft", "energy_above_hull_meV_per_atom": 17, "magnetic_order": "ferrimagnetic"}, "notes_on_the_results": {"notes": ["In this calculation it is an insulator. That is judged on a k-mesh, between whose points so narrow a gap may close.", "All of one atom's couplings add up to: Fe +145, Mo +147 meV. In such a sum each counts as positive where it favours this order. The model fades them out between 7 and 14 Å, and each sum is of the faded ones, though the chief couplings are given whole. In the model, parallel spins lie 140 meV per spin above this order, with the structure held.", "In the model this order is stable against every small turn, so no spiral, canting or other order lies lower.", "The magnons are from linear spin-wave theory without anisotropy. The highest magnons lie above this calculation's gap of about 0.14 eV, though the theory assumes that they lie far below the electrons' own excitations. So their bandwidth may be far too high.", "With the same couplings, quantum spins that all had one S would have mean-field and Curie–Weiss temperatures (S + 1)/S times as large as these classical ones. But the model's moments differ in size, and if the real spins do too, no such factor holds."]}, "run_times": {"this_property": ["r²SCAN single point (20 atoms, 75 k-points, spin-polarised, light settings): 25 s on 16 vCPUs (AMD EPYC).", "r²SCAN single point with exchange couplings (20 atoms, 108 k-points, spin-polarised): 9.1 min on 16 vCPUs (AMD EPYC).", "UppASD, classical Heisenberg Monte Carlo temperature scan with the model's ground state and spin waves (4 spins and 356 couplings per cell, supercells of some thousands of spins): 17 s on 16 vCPUs (Intel Xeon).", "Together these used 2.6 vCPU-hours."]}}